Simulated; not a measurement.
{"formula": "KCaCuH4", "space_group": "P2_1/m", "property": "refractive index and optical absorption", "method": {"name": "r²SCAN by independent particles, moved to HSE06's gap, without excitons, local fields, phonons or spin–orbit coupling", "program": "dft", "known_error": "In our tests on 54 crystals with direct gaps over 1.2 eV, it missed the refractive index measured below the gap by 3% on average, while Abbe numbers were about a quarter too high, and absorption near the edge was often only half the measured."}, "notes": ["The onsets share the error of HSE06's gap. In our tests on 80 compounds of Cu or Ag, HSE06 missed the measured gap by 0.35 eV on average, and was usually too narrow.", "Coordinates of k are in the reciprocal axes of the conventional cell.", "The remaining notes are on the crystal's structure and ground state.", "The gap in r²SCAN is typically 20 to 30% too narrow, by our tests."], "structure": {"cell": {"a": 5.214, "b": 5.3, "c": 7.406, "beta": 97.08}, "sites": [["K", "2e", 0.2386, 0.25, 0.3994], ["Ca", "2e", 0.7194, 0.25, 0.9801], ["Cu", "2e", 0.2002, 0.25, 0.8153], ["H", "2e", 0.1888, 0.25, 0.033], ["H", "2e", 0.9155, 0.25, 0.7058], ["H", "4f", 0.3814, 0.0119, 0.7792]], "relaxed_in": "r²SCAN", "starting_structure": "a calculated one from the Alexandria database"}, "values": {"refractive_index_at_long_wavelengths": 1.89, "electronic_permittivity": 3.59, "refractive_index_at_589_nm": 1.97, "refractive_index_at_589_nm_by_polarisation": {"nearly perpendicular to the ab plane": 1.92, "along b": 1.99, "at 6° from a": 2.01}, "birefringence_at_long_wavelengths": 0.066, "birefringence_at_589_nm": 0.084, "abbe_number": 15, "onset_of_direct_absorption_at_1_per_μm_eV": 3.85, "onset_above_band_gap_eV": 0.07, "onset_of_direct_absorption_at_10_per_μm_eV": 4.2, "direct_absorption_at_589_nm_per_μm": 0, "efficiency_of_an_ideal_solar_cell_0.5_μm_thick_by_direct_absorption_percent": 0.1}, "ground_state": {"method": "r²SCAN", "program": "dft", "energy_above_hull_meV_per_atom": 0, "magnetic_order": "none"}, "notes_on_the_results": {"notes": ["Every transition is moved up by 0.87 eV, which makes the least direct gap 3.84 eV, as in HSE06. The band gap in HSE06 is 3.79 eV, and without phonons nothing is absorbed between the two.", "The transition across r²SCAN's least direct gap, at a point near k = (0.35, 0.31, −0.03), is weak: its Kane energy 2|p|²/m is 0.30 eV, as a mean over polarisations. The first transition at that point whose mean Kane energy is 1 eV or more lies 0.98 eV higher.", "Some polarisation reaches 1 per μm at 3.84 eV, and at 4.08 eV all of them do, a spread of 0.24 eV. The first polarisation lies along b and the last at 40° from a, 90° apart.", "Up to 11 eV, the mean ε₂, smoothed by 0.1 eV, has peaks of 4.9 at 4.6 eV, 4.9 at 5.2 eV and 3.7 at 9.0 eV."]}, "run_times": {"this_property": ["HSE06 single point with band energies (14 atoms, 54 k-points, bands at 9 k-points): 14 s on 16 vCPUs (AMD EPYC).", "r²SCAN single point with independent-particle optics (14 atoms, 90 k-points, 45-point k-mesh for the optics, 96 bands, k·p interpolation between the k-points): 39 s on 4 vCPUs (AMD EPYC).", "r²SCAN single point with independent-particle optics (14 atoms, 90 k-points, 1 k-point for the optics, 33 empty bands): 14 s on 4 vCPUs (AMD EPYC).", "Together these used 7.3 vCPU-minutes."]}}